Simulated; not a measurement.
{"formula": "Hf3Ti3CoTe2", "space_group": "P-62m", "property": "orbital make-up of the electronic states", "method": {"name": "r²SCAN, with Löwdin's projections of the states", "program": "our DFT code", "known_error": "In our tests on 61 crystals, our DFT code and VASP agreed within 0.05 eV on a centre and 1 point on a share nine times in ten, but another choice of orbitals often changes a share by 10 to 60% of itself, and typically moves a centre by 0.1 eV, or by 0.3 for an early metal's d and 0.7 for a metal's p."}, "notes": ["Our DFT code projects the states on free atoms' orbitals, made orthogonal by Löwdin's method, and our own script averages over energy, so counts and shares are approximate.", "A shell's centre is the mean energy of the middle 80% of its filled states, over all its element's atoms, and its marks are the means around their 10% and 90% points. Its count includes its share of the bonds, so a formally empty shell has one too.", "Energies are from the Fermi level, and states are counted down to −12 eV, or −17 for Hf 5d, Ti 3d, Te 5s and Te 5p. A shell may have gaps between its marks, so its centre is a mean and needn't be a level. Weight in a distant band can pull a mark far out, and the centre too.", "Densities of states are of both spins, and are converged to about 5%, except beside narrow peaks and in dips. Those at the Fermi level are averaged over about 0.1 eV, so beside a steep edge they take in its tail.", "The rest of the states lies in shells that aren't named, such as most elements' outer s, or in no orbital, as between the atoms. Most metals' empty p shells aren't projected on, so their neighbours' counts and shares take in part of that weight.", "These states are calculated without spin–orbit coupling, which would split Hf 5d and Te 5p."], "caution": "The crystal's structure or ground state is in some doubt; see the notes after the results.", "structure": {"cell": {"a": 7.375, "c": 3.578}, "sites": [["Hf", "3f", 0.3936, 0, 0], ["Ti", "3g", 0.7691, 0, 0.5], ["Co", "1a", 0, 0, 0], ["Te", "2d", "1/3", "2/3", 0.5]], "relaxed_in": "r²SCAN", "starting_structure": "a calculated one from the Open Quantum Materials Database"}, "values": {"filled_shells": {"Hf 5d": {"electrons_per_atom": 3.4, "centre_eV": -2.37, "lower_mark_eV": -7.1, "upper_mark_eV": -0.4}, "Ti 3d": {"electrons_per_atom": 3.0, "centre_eV": -1.52, "lower_mark_eV": -3.7, "upper_mark_eV": -0.3}, "Co 3d": {"electrons_per_atom": 7.8, "centre_eV": -2.1, "lower_mark_eV": -2.8, "upper_mark_eV": -0.6}, "Te 5s": {"electrons_per_atom": 1.5, "centre_eV": -13.62, "lower_mark_eV": -14.2, "upper_mark_eV": -11.1}, "Te 5p": {"electrons_per_atom": 4.2, "centre_eV": -5.53, "lower_mark_eV": -7.1, "upper_mark_eV": -3.1}}, "states_at_the_fermi_level_per_eV_per_atom": 0.59, "mean_states_per_eV_per_atom_in_ranges_from_the_fermi_level": {"−1.5 to 0 eV": 0.86, "−0.3 to 0 eV": 0.8, "0 to 0.3 eV": 0.63, "0 to 1.5 eV": 0.84}, "shares_at_the_fermi_level_percent": {"Ti 3d": 48, "Hf 5d": 33, "Co 3d": 10, "Te 5p": 1, "the rest": 7}, "states_at_the_fermi_level_per_eV_per_atom_of_its_element": {"Hf 5d": 0.59, "Ti 3d": 0.86, "Co 3d": 0.55, "Te 5s": 0.009, "Te 5p": 0.03}}, "ground_state": {"method": "r²SCAN", "program": "our DFT code", "energy_above_hull_meV_per_atom": 24, "magnetic_order": "antiferromagnetic", "kind_of_order_is_decided_in_this_method": false}, "notes_on_the_results": {"notes": ["Within 1.5 eV of the Fermi level the density of states, per eV and atom and averaged over about 0.1 eV, is highest (1.11) at −0.40 eV. Within 1.5 eV of the Fermi level it is lowest (0.57) at +0.05 eV.", "The remaining notes are on the crystal's structure and ground state.", "The magnetic order is undecided, since the lowest states are too close to rank with confidence. DFT often gives a metal weak moments that the real one lacks, so this one's may not be real."]}, "run_times": {"this_property": ["Our DFT code, r²SCAN single point with density of states, 2 runs (18 atoms, 6×6×6 k-mesh, 11×11×11 k-mesh for the density of states, spin-polarised): 4.6 to 4.9 min each on 16 vCPUs (AMD EPYC)."]}}